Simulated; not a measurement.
{"formula": "SrAg2F4", "space_group": "Cmmm", "property": "electric field gradients and quadrupole couplings", "method": {"name": "r²SCAN", "program": "dft", "known_error": "In our tests on 74 crystals, 83 quadrupole couplings of various elements lay typically 10% from the measured ones, and within 25% four times in five, though small ones can be far off."}, "notes": ["The gradients are for atoms at rest. Vzz is the tensor's principal value of largest size. A coupling is the size of eQVzz/h, for the isotope's tabulated quadrupole moment Q (Stone, IAEA, INDC(NDS)-0833, 2021). A site's number counts its element's sites in the structure's order.", "The remaining notes are on the crystal's structure and ground state.", "r²SCAN puts Cu's and Ag's filled d levels too high, so such a compound's gap is typically 1 to 2 eV too narrow, and can close."], "values": {"sites": {"Ag": {"Vzz_1e21_V_per_m2": 2.92, "asymmetry": 0.67}, "Sr": {"Vzz_1e21_V_per_m2": -6.95, "asymmetry": 0.57, "Vzz_axis": "along c", "isotope": "87Sr", "quadrupole_coupling_size_MHz": 51.2, "highest_NQR_line_MHz": 8.31}, "F1": {"Vzz_1e21_V_per_m2": 3.75, "asymmetry": 0.67}, "F2": {"Vzz_1e21_V_per_m2": 2.88, "asymmetry": 0.74}}}, "structure": {"cell": {"a": 5.789, "b": 8.85, "c": 4.103}, "sites": [["Ag", "4i", 0, 0.2001, 0], ["Sr", "2c", 0.5, 0, 0.5], ["F", "4f", 0.25, 0.25, 0.5], ["F", "4g", 0.2706, 0, 0]], "relaxed_in": "r²SCAN", "starting_structure": "a calculated one from the Alexandria database"}, "ground_state": {"method": "r²SCAN", "program": "dft", "energy_above_hull_meV_per_atom": 80, "magnetic_order": "none"}, "run_times": {"this_property": ["r²SCAN single point with electric field gradients (7 atoms, 360 k-points): 8 s on 4 vCPUs (AMD EPYC)."]}}